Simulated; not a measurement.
{"formula": "C2H8BrN", "space_group": "C2/c", "property": "relaxed structure and formation energy", "method": {"name": "r²SCAN+rVV10", "program": "dft", "known_error": "On molecular and organic crystals with hydrogen in our tests, none with a Hubbard U, it put 14 formation energies 0.1 eV per atom below their measured enthalpies, and made volumes 5% too small, on average. Its competing phases and elements may have used any of our builds. Put on one zero, their energies agreed within 0.13 meV per atom in nine of ten, but about one magnetic run in fifty ended in another state."}, "notes": ["A learned potential took the relaxation's first steps, and DFT finished it. No distortion of lower symmetry was looked for, except any that an order of spins or orbitals brings, so the crystal may be unstable against one.", "The hull is built from a list of measured and predicted phases of these elements, in the same method. Most of those were relaxed by a learned potential and then loosely by DFT, which in a few left the potential's cell as it was.", "The formation energy leaves out zero-point energy, which matters with so much hydrogen, and in our tests those of compounds rich in N–H bonds lay 0.06 to 0.19 eV per atom below their measured enthalpies.", "The cohesive energy is relative to free atoms, and not to free molecules.", "An organic compound can lie far above the hull and still keep, since its bonds change only over high barriers.", "The groups are judged by their atoms' distances, and leave out bonds to metals.", "A label such as C1 counts that element's sites, in the structure's order.", "The formation energy is relative to graphite, H₂ molecules, N₂ molecules and solid Br₂.", "In a crystal of molecules, the gap in r²SCAN+rVV10 was typically 35 to 45% narrower than by G₀W₀ in our tests."], "structure": {"cell": {"a": 13.714, "b": 5.362, "c": 13.204, "beta": 93.2}, "sites": [["C", "8f", 0.0669, 0.1734, 0.1373], ["C", "8f", 0.1354, 0.2131, 0.5675], ["H", "8f", -0.0049, 0.0877, 0.1401], ["H", "8f", 0.0632, 0.2978, 0.5661], ["H", "8f", 0.0745, 0.2609, 0.0638], ["H", "8f", 0.0783, 0.3094, 0.1981], ["H", "8f", 0.1465, 0.1195, 0.4959], ["H", "8f", 0.136, 0.1151, 0.719], ["H", "8f", 0.1916, 0.3538, 0.5826], ["H", "8f", 0.2115, 0.0532, 0.1515], ["N", "8f", 0.1419, 0.0249, 0.6498], ["Br", "8f", 0.1333, 0.3396, 0.8615]], "relaxed_in": "r²SCAN+rVV10", "before_relaxation": {"source": "a measured one from the Crystallography Open Database", "space_group": "C2/c", "cell": {"a": 13.861, "b": 5.469, "c": 13.359, "beta": 93.09}, "sites": [["C", "8f", 0.0722, 0.1658, 0.1389], ["C", "8f", 0.135, 0.216, 0.5671], ["H", "8f", 0.0074, 0.0951, 0.1404], ["H", "8f", 0.0722, 0.2973, 0.5696], ["H", "8f", 0.0787, 0.2518, 0.0753], ["H", "8f", 0.0823, 0.2813, 0.1946], ["H", "8f", 0.1392, 0.1342, 0.5022], ["H", "8f", 0.14, 0.1097, 0.7094], ["H", "8f", 0.1867, 0.3377, 0.5755], ["H", "8f", 0.2062, 0.0357, 0.1488], ["N", "8f", 0.1455, 0.0323, 0.6489], ["Br", "8f", 0.1343, 0.3296, 0.8606]]}}, "values": {"formation_energy_eV_per_atom": -0.322, "energy_above_hull_meV_per_atom": 85, "cohesive_energy_eV_per_atom": 3.69, "band_gap_eV": 5.3, "gap_is_direct": false, "least_direct_gap_eV": 5.48, "density_g_per_cm3": 1.73, "volume_Å3_per_atom": 10.1, "magnetic_order": "none", "covalent_groups_of_non_metals_per_formula_unit": {"C2H8N": 1}, "dimensions_of_bonding": 0, "is_polar": false, "nearest_neighbours_Å": {"H–N": 1.04, "C–H": 1.09, "H–Br": 2.22}, "neighbours": {"C1 and C2": "3 H at 1.09 Å and 1 N at 1.48 Å", "H1, H2, H3, H4, H5 and H7": "1 C at 1.09 Å", "H6 and H8": "1 N at 1.04 Å, facing 1 Br at 2.22 to 2.23 Å (N–H···Br 170 to 174°)", "N": "2 H at 1.04 Å (107° apart) and 2 C at 1.48 Å (C–N–C 113°)", "Br": "2 H at 2.22 and 2.23 Å (91° apart)"}, "lowest_mixture_of_other_formulas": [{"formula": "NH4Br", "space_group": "P-43m", "share_of_atoms": 0.5, "formation_energy_eV_per_atom": -0.6, "structure_is_from": "the Materials Project"}, {"formula": "CH4", "space_group": "I-43m", "share_of_atoms": 0.417, "formation_energy_eV_per_atom": -0.258, "structure_is_from": "the Materials Project"}, {"formula": "C", "share_of_atoms": 0.083}], "energy_above_that_mixture_meV_per_atom": 85}, "measured": ["Measured at an unlisted temperature: a = 13.861 Å, b = 5.469 Å, c = 13.359 Å and β = 93.09° (Zeitschrift für Kristallographie 209, 834, 1994; COD 8104073). The relaxed volume is 4.1% smaller. In the measured cell, the relaxed fractional coordinates put every atom but H within 0.09 Å of its measured place, and every H within 0.18 Å. A measured place of H is often rough, above all where it was found with X-rays, which hardly see H and put it too near the atom that it is bonded to.", "Measured: volume 10.53 Å³/atom (diffraction)."], "notes_on_the_results": {"notes": ["The strongest bonds, judged by their lengths, form separate C₂H₈N groups and single Br atoms, and the shortest contact between those is H–Br at 2.22 Å. Between atoms other than H it is N–Br at 3.25 Å.", "Another structure of this formula, one from the Materials Project in space group P2_1/m, made of separate Br and C₂H₈N groups whose atoms are bonded differently, lies 38 meV per atom below the crystal. That structure has a formation energy of −0.360 eV per atom and 9.3 Å³ per atom, and is listed with 24 atoms in its primitive cell. On its own mesh of k-points, that structure's gap is 5.5 eV in r²SCAN+rVV10.", "The relaxed crystal is itself among the listed phases, one from the Materials Project, and the Materials Project or the COD lists a sample in its space group.", "No moments survive from a start with parallel spins.", "The band gap is indirect, from the zone-boundary point k = (1, 0, 0) to Γ. The least direct gap lies at Γ. Here k is in the reciprocal axes of the conventional cell."]}, "run_times": {"relaxation_and_ground_state": ["The learned potential PET-MAD, first guess at the structure, which DFT may not use (48 atoms): 24 s on 4 vCPUs (AMD EPYC).", "r²SCAN+rVV10 single point (48 atoms, 24 k-points, spin-polarised): 10 s on 16 vCPUs (Intel Xeon).", "r²SCAN+rVV10 relaxation, 2 runs (48 atoms): 17 s (80 k-points, 2 steps) and 20 s (24 k-points, 9 steps) on 16 vCPUs (Intel Xeon).", "r²SCAN+rVV10 single point with band energies, 2 runs (48 atoms, 24 k-points): 9 s (bands at 29 k-points) and 16 s (bands at 52 k-points) on 16 vCPUs (Intel Xeon).", "Together these used 21 vCPU-minutes."]}}